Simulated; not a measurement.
{"formula": "CrNiRh2", "space_group": "Pmmm", "property": "Bader charges", "method": {"name": "r²SCAN, with Bader's analysis of the density", "program": "our DFT code", "known_error": "In our tests on over 100 crystals, our DFT code's and VASP's mean charges of an element differed by 0.01 e in the median, and by about 0.3 e at most, in perchlorates, where our DFT code's match a calculation with all the electrons."}, "notes": ["A Bader charge is not an oxidation state: in a salt it's usually smaller, and in an alloy it also counts how the atoms share the space.", "Our own script averages the atoms' charges, and gives any maximum of the density on a bond between two like atoms of a non-metal or metalloid to those atoms.", "Electrons between the atoms, as in an electride, count as an atom's unless the density has a maximum there.", "The remaining notes are on the crystal's structure and ground state.", "r²SCAN puts the magnetic metals Cr, Fe and Co too low in energy beside many of their compounds, so one that has been made can seem unstable, most of all where that element is among its competing phases.", "r²SCAN can give a metal moments that are too large, or that the real one lacks, and can choose the wrong order."], "values": {"mean_charges_e": {"Cr": 0.91, "Ni": 0.1, "Rh": -0.5}, "mean_basin_volumes_Å3": {"Cr": 9.8, "Ni": 10.8, "Rh": 15.3}}, "structure": {"cell": {"a": 2.673, "b": 3.599, "c": 5.32}, "sites": [["Cr", "1a", 0, 0, 0], ["Ni", "1c", 0, 0, 0.5], ["Rh", "2t", 0.5, 0.5, 0.2525]], "relaxed_in": "r²SCAN", "starting_structure": "a calculated one from the Alexandria database"}, "ground_state": {"method": "r²SCAN", "program": "our DFT code", "energy_above_hull_meV_per_atom": 63, "magnetic_order": "antiferromagnetic"}, "run_times": {"this_property": ["Our DFT code, r²SCAN single point with Bader charges (8 atoms, 2,016 k-points, spin-polarised): 64 s on 16 vCPUs (Intel Xeon)."]}}